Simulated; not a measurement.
{"formula": "BaTe2F10", "space_group": "C2/c", "property": "doping limits", "method": {"name": "r²SCAN+rVV10 supercells of the charged native defects, at one k-point, corrected for their size, and set against HSE06's band edges", "program": "VASP 6.6.1, with our DFT code for the band edges and the permittivity, and pydefect 0.10.1 for the correction", "known_error": "Where two crystals' limits differed by 0.75 eV or more, the one with the lower value had reached the higher measured carrier density in 26 of 26 p-type pairs, mostly against three oxides, and 36 of 47 n-type ones, and in wide gaps the limits can be too hopeful by 0.7 eV or more."}, "notes": ["A limit is the Fermi level at which the first of these native defects costs nothing, and says nothing of whether a dopant dissolves or is shallow. The growth may be as rich in F as the element is at 0 K, and isn't limited by the hot gas.", "The remaining notes are on the crystal's structure and ground state.", "The gap of a halide in r²SCAN+rVV10 is typically 25 to 35% too narrow, by our tests."], "caution": "Some of these results are doubtful; see the notes after them.", "structure": {"cell": {"a": 17.112, "b": 4.816, "c": 9.992, "beta": 111.54}, "sites": [["Ba", "4e", 0, 0.04, 0.25], ["Te", "8f", 0.1606, 0.452, 0.5642], ["F", "8f", 0.061, 0.2538, 0.555], ["F", "8f", 0.0737, 0.4389, 0.8695], ["F", "8f", 0.1094, 0.2747, 0.1522], ["F", "8f", 0.1676, 0.0968, 0.4625], ["F", "8f", 0.2024, 0.2612, 0.7485]], "relaxed_in": "r²SCAN+rVV10", "starting_structure": "a calculated one from the Materials Project"}, "values": {"host_band_gap_eV": 6.56, "p_type_limit_above_valence_band_eV": null, "n_type_limit_below_conduction_band_eV": 2.12, "growth_for_these_limits": "the best for each doping", "are_only_lower_bounds": true}, "ground_state": {"method": "r²SCAN+rVV10", "program": "our DFT code", "energy_above_hull_meV_per_atom": 0, "magnetic_order": "none"}, "notes_on_the_results": {"notes": ["The limits are from vacancies of Ba, Te and F; the vacancy of a whole TeF₅ ion; interstitial Ba, Te and F; the antisites F on Ba, F on Te, Ba on F, Te on F, Te on Ba and Ba on Te. Of the sites of F, only three were calculated. Net charges are in brackets, with any spin. With its electrons paired, each is taken at its usual charges, or, if it has none, at growing charges of both signs, up to one that is too great for it, and beyond 4 only as far as its ions' full charges lead. Unpaired electrons are tried where one of those states has a level for them. A listed state needn't be the defect's stable one anywhere in the gap, and at a high charge may include carriers that the host traps beside it. No molecular ion was calculated as an interstitial. The supercell has 78 atoms, and its images lie 10.0 Å apart. There, at one mean-value k-point, away from Γ, VASP relaxed 110 defect structures with PBEsol, and then, with r²SCAN+rVV10, each defect's best at each charge that it held. A relaxation stops, often at its first step in the second functional, once it is predicted to gain under 4 meV more in the first or 8 meV in the second, and that gain is counted. One that runs out of steps may have up to 50 meV left. The size correction (after Kumagai and Oba) uses a static permittivity of 6.4 to 10.0 by axis.", "Aligned by the mean electrostatic potential, HSE06's valence-band top lies 0.64 eV below r²SCAN+rVV10's, and its conduction-band bottom 0.41 eV above r²SCAN+rVV10's, whose gap is 5.51 eV with the supercell's settings. These values leave out spin–orbit coupling, which narrows the ground state's gap by 0.10 eV. The chemical potentials are bounded by the crystal's competing phases, calculated in our DFT code with r²SCAN+rVV10 at 0 K. Any lower form of its own formula is ignored.", "p-type limit: not settled, since a calculation gave no energy for interstitial Te (6+) and Te on Ba (4+), which might pin first. The structures that did settle put it at 1.17 eV or more, counted from the valence-band top into the gap. With the Fermi level at that value, the F vacancy (+) costs nothing. This is with chemical potentials, counted from the elements at 0 K, of −8.99 eV for Ba, −4.31 eV for Te and −1.88 eV for F, in equilibrium with solid BaTeF₆ (structure by analogy) and solid TeF₆ from the Materials Project. The limit depends on how stable solid BaTeF₆ really is, for which only a predicted structure was used.", "In that growth, with the Fermi level at the valence-band top, the formation energies, in the order in which the donors would pin it, are −1.17 eV for the F vacancy (+), −0.66 eV for interstitial F (+), −0.55 eV for the TeF₅ vacancy (+), −0.89 eV for Te on Ba (2+), −0.80 eV for Ba on F (3+), −0.69 eV for interstitial Te (4+), −0.27 eV for Te on F (5+), 0.52 eV for Te on F (4+, spin 1/2), 0.61 eV for interstitial Ba (2+), 1.41 eV for Te on F (3+), 1.49 eV for interstitial Te (3+, spin 1/2), 4.31 eV for Te on F (2+, spin 1/2), 3.07 eV for Te on Ba (+, spin 1/2), 3.43 eV for interstitial Ba (+, spin 1/2) and 6.13 eV for Te on F (+). For a lower form of interstitial Ba (2+), F on Ba (+), F on Ba (3+), Ba on F (+), Ba on F (2+), a lower form of Te on F (+), a lower form of Te on F (5+) and a lower form of Te on F (4+, spin 1/2) there is only a rough estimate from PBEsol, by which each would pin the Fermi level later. Around the F vacancy (+), one F atom nearby moves 2.0 Å, into the empty site (so that the vacancy is then on that atom's site), and then has 1 Te at 1.93 Å and 1 Ba at 2.84 Å.", "n-type limit: 2.12 eV, counted from the conduction-band bottom into the gap. With the Fermi level there, the Ba vacancy (2−) costs nothing. This is in the growth that favours n-type doping most, with chemical potentials, counted from the elements at 0 K, of −6.84 eV for Ba, 0.00 eV for Te and −2.95 eV for F, in equilibrium with elemental Te and solid BaTeF₆ (structure by analogy). The limit depends on how stable solid BaTeF₆ really is, for which only a predicted structure was used.", "In that growth, with the Fermi level at the conduction-band bottom, the formation energies, in the order in which the acceptors would pin it, are −4.24 eV for the Ba vacancy (2−), −5.19 eV for F on Ba (3−), −3.43 eV for Ba on Te (2−), −1.68 eV for interstitial F (−), −1.08 eV for the F vacancy (−), −1.94 eV for F on Ba (2−, spin 1/2), −2.76 eV for Te on F (3−), −1.17 eV for Te on F (2−, spin 1/2), 0.13 eV for Te on F (−), 1.07 eV for F on Te (3−), 5.27 eV for F on Te (2−, spin 1/2), 4.93 eV for F on Ba (−) and 9.09 eV for F on Te (−). For the Ba vacancy (−), the Te vacancy (4−), F on Te (5−), F on Te (4−), Ba on F (−), Ba on F (3−) and Te on F (4−) there is only a rough estimate from PBEsol, by which each would pin the Fermi level later. Around the Ba vacancy (2−), its 12 nearest F (at first 2.66 to 3.02 Å away) move by up to 0.3 Å outwards.", "HSE06 often falls short in a gap this wide. DD-RSH-CAM, a hybrid whose exact exchange follows the crystal's screening in r²SCAN, puts the band edges 9.1 eV apart, by our DFT code and without spin–orbit coupling. With its edges in place of HSE06's, the same defects would give an n-type limit of 3.00 eV. That can't be trusted across so large a difference, but the limits from HSE06 are probably too hopeful.", "F on Te (+), F on Te (3+) and Ba on Te (−) are left out, since each gave no energy, so a limit may in truth lie deeper in the gap. One of the runs for each of F on Ba (+), F on Ba (3+), Te on F (5+), F on Ba (3−), F on Te (−), F on Te (5−) and F on Te (2−, spin 1/2) gave no usable energy, so a cheaper form may have been missed."]}, "run_times": {"this_property": ["Our DFT code, r²SCAN single point (26 atoms, 30 k-points): 13 s on 4 vCPUs (AMD EPYC).", "Our DFT code, r²SCAN single point (26 atoms, 108 k-points): 18 s on 16 vCPUs (AMD EPYC).", "Our DFT code, r²SCAN single point with band energies, 3 runs (26 atoms, 30 k-points): from 12 s (bands at 33 k-points) to 14 s (bands at 67 k-points) on 16 vCPUs (AMD EPYC), summing to 39 s.", "Our DFT code, HSE06 single point with band energies (26 atoms, 16 k-points, bands at 4 k-points): 2.2 min on 16 vCPUs (AMD EPYC).", "Our DFT code, r²SCAN single point with band energies (26 atoms, 60 k-points, bands at 4 k-points): 23 s on 4 vCPUs (Intel Xeon 6975P-C).", "Our DFT code, r²SCAN DFPT Γ-point phonons, permittivity and Born charges with their ground state (26 atoms, 30 k-points, further k-points of its own for the field's response): 77 s on 16 vCPUs (AMD EPYC).", "pydefect, finite-size charge corrections, 120 runs: 2 to 4 s each on 4 vCPUs, summing to 5.1 min.", "Our DFT code, r²SCAN DFPT permittivity and Born charges with their ground state (26 atoms, 30 k-points, further k-points of its own for the field's response): 19 s on 16 vCPUs (AMD EPYC).", "Our DFT code, RPA@r²SCAN dielectric matrix at one q-point with its ground state (26 atoms, 3 k-points, 1,598 empty bands, 150 eV screening cutoff): 46 s on 16 vCPUs (AMD EPYC).", "Our DFT code, DD-RSH-CAM single point (26 atoms, 16 k-points): 1.9 min on 16 vCPUs (AMD EPYC).", "Our DFT code, DD-RSH-CAM's screened stand-in single point with band energies (26 atoms, 16 k-points, bands at 4 k-points): 2.5 min on 16 vCPUs (AMD EPYC).", "Its runs, timed or not, include those on the perfect crystal, and any on an element, but not those behind its hull of competing phases."]}}